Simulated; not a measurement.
{"formula": "SrMgAu4Zn2", "space_group": "R-3m", "property": "electric field gradients and quadrupole couplings", "method": {"name": "r²SCAN", "program": "dft", "known_error": "These runs use's own PAW data, which differ from the ground state's."}, "notes": ["The gradients are for atoms at rest. Vzz is the tensor's principal value of largest size. A coupling is the size of eQVzz/h, for the isotope's tabulated quadrupole moment Q (Stone, IAEA, INDC(NDS)-0833, 2021). A site's number counts its element's sites in the structure's order.", "Spin–orbit coupling is left out, which can move the gradients at and beside Au. In our tests it moved some heavy elements' by next to nothing, and Bi's in Bi₂Se₃ by over half."], "caution": "Some of these results are doubtful; see the notes after them.", "values": {"sites": {"Sr": {"Vzz_1e21_V_per_m2": -2.03, "asymmetry": 0.0, "isotope": "87Sr", "quadrupole_coupling_size_MHz": 15.0, "highest_NQR_line_MHz": 2.5}, "Mg": {"Vzz_1e21_V_per_m2": 0.23, "asymmetry": 0.0, "isotope": "25Mg", "quadrupole_coupling_size_MHz": 1.13, "highest_NQR_line_MHz": 0.339}, "Au1": {"Vzz_1e21_V_per_m2": 5.06, "asymmetry": 0.0, "Vzz_axis": "along c (towards a neighbouring Zn)", "isotope": "197Au", "quadrupole_coupling_size_MHz": 66.9, "highest_NQR_line_MHz": 33.5}, "Au2": {"Vzz_1e21_V_per_m2": 15.7, "asymmetry": 0.0, "Vzz_axis": "along c (towards a neighbouring Mg)", "isotope": "197Au", "quadrupole_coupling_size_MHz": 208, "highest_NQR_line_MHz": 104}, "Zn": {"Vzz_1e21_V_per_m2": 4.42, "asymmetry": 0.0, "isotope": "67Zn", "quadrupole_coupling_size_MHz": 13.0, "highest_NQR_line_MHz": 3.91}}}, "structure": {"cell": {"a": 4.485, "c": 27.445}, "sites": [["Sr", "3a", 0, 0, 0], ["Mg", "3b", 0, 0, 0.5], ["Au", "6c", 0, 0, 0.1293], ["Au", "6c", 0, 0, 0.4034], ["Zn", "6c", 0, 0, 0.2376]], "relaxed_in": "r²SCAN", "starting_structure": "a calculated one from the Alexandria database"}, "ground_state": {"method": "r²SCAN", "program": "dft", "energy_above_hull_meV_per_atom": 89, "magnetic_order": "none"}, "notes_on_the_results": {"notes": ["By Löwdin's projections in the DFT code, Au1's d orbitals hold 9.81 electrons, and dxy + dx²−y² − (dxz + dyz)/2 − dz² is −0.01, with z along the axis of Vzz; Au2's d orbitals hold 9.76 electrons, and dxy + dx²−y² − (dxz + dyz)/2 − dz² is −0.02, with z along the axis of Vzz. These counts move charge from anions to cations, so they compare only between sites with like neighbours, and to about 0.03 electron. A positive imbalance makes Vzz more positive, but uneven p orbitals, which aren't counted, often outweigh it.", "The gradient at Au1 and Au2 is less sure than the known error says. Those of linear gold(I) were 11 to 38% too small, and those of square-planar gold(III) up to 1.9 mm/s off, most of all where the measured one is near zero.", "At Sr, Mg and Zn, a coarser mesh of k-points may change the gradient by up to a quarter, or by 0.04 × 10²¹ V/m² where it is small."]}, "run_times": {"this_property": ["r²SCAN single point with electric field gradients (8 atoms, 2,700 k-points): 79 s on 4 vCPUs (Intel Xeon).", "r²SCAN single point with electric field gradients on a coarser k-mesh as a check (8 atoms, 1,372 k-points): 54 s on 4 vCPUs (Intel Xeon).", "r²SCAN single point (8 atoms, 722 k-points): 27 s on 4 vCPUs (Intel Xeon).", "Together these used 11 vCPU-minutes."]}}